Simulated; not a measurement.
{"formula": "Cs2GaTiI6", "space_group": "Immm", "property": "orbital make-up of the electronic states", "method": {"name": "r²SCAN+U+rVV10 (U = 1.4 eV on Ti), with Löwdin's projections of the states", "program": "our DFT code", "known_error": "In our tests on eleven compounds of Cr to Ni, VASP's U, which acts on other orbitals than our DFT code's, gave the d states 1 to 9 points more of the valence edge, in one made the lowest empty state another band's, and moved the d states' centre up by up to 0.4 eV and the anion's p down by up to 0.6 in the five where those were compared, while another choice of orbitals often changes a share by 10 to 60% of itself."}, "notes": ["Our DFT code projects the states on free atoms' orbitals, made orthogonal by Löwdin's method, and our own script averages over energy, so counts and shares are approximate.", "A shell's centre is the mean energy of the middle 80% of its filled states, over all its element's atoms, and its marks are the means around their 10% and 90% points. Its count includes its share of the bonds, so a formally empty shell has one too.", "Energies are from the valence-band top, and states are counted down to −17 eV. A shell may have gaps between its marks, so its centre is a mean and needn't be a level. Weight in a distant band can pull a mark far out, and the centre too.", "The U lowers the filled states of the shell that it acts on and raises the empty ones, so these figures depend on its size.", "The shares of the highest filled and the lowest empty state are means over any states that are degenerate with them. Those within 0.3 eV can differ, since a flatter band nearby can outweigh that state.", "The rest of the states lies in shells that aren't named, such as most elements' outer s, or in no orbital, as between the atoms. Most metals' empty p shells aren't projected on, so their neighbours' counts and shares take in part of that weight.", "The empty d shell of Cs isn't projected on, so the other atoms' shares take in part of that weight.", "These states are calculated without spin–orbit coupling, which would split Cs 5p and I 5p.", "The remaining notes are on the crystal's structure and ground state.", "In our tests on five chlorides and bromides, the gap in r²SCAN with a U was up to 1.5 eV too narrow.", "r²SCAN+U+rVV10 can choose the wrong magnetic order, or give one to a crystal that really has none.", "A U can give moments to a compound with one d electron that really has none, as it does the metal SrVO₃, and VO₂, whose ions really pair.", "With a U, an order of the d orbitals can distort a crystal far more than it really does."], "caution": "The crystal's structure or ground state is in some doubt; see the notes after the results.", "values": {"filled_shells": {"Cs 5p": {"electrons_per_atom": 6.0, "centre_eV": -7.96, "lower_mark_eV": -8.0, "upper_mark_eV": -7.9}, "Ga 4s": {"electrons_per_atom": 1.9, "centre_eV": -3.43, "lower_mark_eV": -6.2, "upper_mark_eV": -0.2}, "Ga 4p": {"electrons_per_atom": 1.2, "centre_eV": null, "lower_mark_eV": null, "upper_mark_eV": -1.8}, "Ti 3d": {"electrons_per_atom": 2.6, "centre_eV": -1.7, "lower_mark_eV": -4.3, "upper_mark_eV": -0.2}, "I 5p": {"electrons_per_atom": 5.4, "centre_eV": -1.88, "lower_mark_eV": -3.5, "upper_mark_eV": -0.7}}, "shares_within_0.3_eV_of_the_valence_band_top_percent": {"I 5p": 43, "Ti 3d": 31, "Ga 4s": 21, "the rest": 4}, "shares_within_0.3_eV_of_the_conduction_band_bottom_percent": {"Ti 3d": 84, "I 5p": 11, "Ga 4p": 1, "the rest": 3}, "shares_of_the_highest_filled_state_percent": {"I 5p": 55, "Ga 4s": 39, "the rest": 6}, "shares_of_the_lowest_empty_state_percent": {"Ti 3d": 83, "I 5p": 10, "Ga 4p": 3, "the rest": 3}}, "structure": {"cell": {"a": 8.332, "b": 8.372, "c": 11.867}, "sites": [["Cs", "4i", 0, 0, 0.2501], ["Ga", "2b", 0, 0.5, 0.5], ["Ti", "2d", 0.5, 0, 0.5], ["I", "4j", 0.5, 0, 0.2604], ["I", "8n", 0.2384, 0.2606, 0]], "relaxed_in": "r²SCAN+U+rVV10 (U = 1.4 eV on Ti)", "starting_structure": "a calculated one from the Open Quantum Materials Database"}, "ground_state": {"method": "r²SCAN+U+rVV10", "program": "our DFT code", "energy_above_hull_meV_per_atom": 67, "magnetic_order": "antiferromagnetic"}, "notes_on_the_results": {"notes": ["Part of Ga 4p lies far down, among the s bands, which pull its lower mark down to −12.1 eV, and can pull its centre too, which comes out at −4.93 eV, so neither is given as a value.", "The highest energy at which Cs 5p holds most of the states is −7.88 eV, and the next band begins 2.00 eV above that.", "The remaining notes are on the crystal's structure and ground state.", "The crystal's structure is within 0.1 Å of space group Fm-3m.", "The crystal's relaxation began in space group Fm-3m with 10 atoms in the primitive cell, and didn't keep that symmetry.", "The electrons with a U may settle in several states, and this is the lowest that a search found in this cell."]}, "run_times": {"this_property": ["Our DFT code, r²SCAN+U+rVV10 single point with density of states (20 atoms, 4×4×4 k-mesh, 8×8×8 k-mesh for the density of states, spin-polarised): 2.7 min on 16 vCPUs (AMD EPYC)."]}}